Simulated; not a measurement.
{"material": "amorphous Ti₅₉Al₂₉Ta₁₂ oxide", "nominal_atomic_percent": {"Al": 9.95, "O": 65.69, "Ta": 4.12, "Ti": 20.24}, "how_its_cells_were_made": "The learned potential PET-MAD-S 1.6 cooled 6 melts of about 100 atoms (starting temperature 3000 to 3300 K) at 65 to 72 K/ps, with its pressure corrected to DFT's, to 45% of their starting temperature, and then to 300 K in a few ps. VASP, in r²SCAN+rVV10 without spin, then relaxed each glass's atoms and volume at 0 K. Springs kept the hot anions from pairing. So fast a quench leaves more disorder than a real glass has, and the composition may really crystallise or unmix.", "cell": "Number 4 of 6. One cell's values scatter about the glass's.", "atoms_in_the_cell": {"Al": 10, "O": 65, "Ta": 4, "Ti": 20}, "structure": {"method": "A learned potential's quench, last relaxed in r²SCAN+rVV10 by our DFT code.", "cubic_cell_side_angstrom": 10.502, "positions_angstrom": {"Al": [[2.86, 0.9, 0.56], [1.02, 3.27, 6.57], [2.1, 5.09, 8.78], [4.38, 0.59, 7.99], [7.43, 5.76, 1.82], [3.64, 9.15, 2.91], [6.07, 8.37, 1.1], [4.19, 1.7, 2.83], [1.94, 2.08, 8.89], [3.77, 3.89, 0.47]], "O": [[3.42, 1.46, 4.39], [10.03, 8.45, 0.72], [6.48, 6.61, 0.57], [2.18, 1.86, 7.02], [3.86, 5.24, 1.59], [0.27, 10.04, 7.85], [6.39, 2.09, 10.04], [10.19, 2.36, 5.44], [0.43, 5.43, 9.16], [0.02, 7.53, 6.27], [7.36, 1.66, 6.24], [5.6, 5.12, 7.85], [6.58, 9.72, 0.12], [8.19, 1.5, 1.37], [8.0, 6.17, 6.52], [7.9, 3.46, 7.91], [0.45, 2.88, 8.29], [5.23, 8.5, 2.68], [3.31, 10.1, 6.93], [8.55, 5.76, 9.31], [4.59, 7.98, 10.49], [9.09, 6.27, 1.54], [9.18, 4.59, 4.3], [2.74, 7.98, 1.97], [8.55, 7.49, 4.28], [3.15, 6.26, 3.77], [0.87, 5.76, 4.64], [3.38, 0.94, 9.38], [5.24, 4.38, 10.07], [1.31, 6.56, 0.63], [8.22, 2.14, 4.0], [4.4, 4.96, 5.3], [1.87, 9.2, 10.04], [2.09, 4.77, 7.07], [1.82, 3.5, 4.89], [9.59, 3.28, 10.44], [7.79, 0.41, 8.39], [5.73, 7.27, 5.49], [1.24, 1.42, 0.03], [5.58, 9.87, 7.41], [6.85, 4.14, 5.31], [3.29, 0.11, 2.04], [5.06, 2.2, 7.69], [8.84, 10.35, 5.35], [1.13, 4.67, 2.27], [3.44, 9.33, 4.63], [0.07, 2.2, 2.71], [8.35, 8.8, 7.05], [2.66, 3.64, 9.59], [9.72, 7.91, 9.0], [6.28, 6.07, 3.21], [3.54, 2.39, 1.3], [7.32, 4.06, 1.74], [7.53, 8.34, 2.23], [5.79, 1.01, 2.56], [5.13, 3.34, 3.15], [3.37, 7.29, 6.42], [9.5, 0.34, 10.28], [6.22, 9.53, 5.02], [0.46, 7.7, 3.17], [0.79, 10.42, 5.08], [9.68, 10.14, 2.78], [3.3, 6.31, 9.29], [6.42, 7.42, 8.51], [9.89, 4.42, 6.73]], "Ta": [[5.29, 6.3, 9.56], [7.02, 2.41, 2.58], [0.41, 3.86, 3.77], [8.38, 3.21, 5.89]], "Ti": [[6.65, 8.09, 3.97], [8.16, 7.2, 8.03], [2.72, 5.83, 5.62], [9.58, 4.14, 8.72], [9.98, 6.62, 10.44], [7.29, 10.4, 6.71], [4.54, 8.82, 6.02], [1.64, 6.48, 2.65], [5.98, 5.52, 6.11], [2.7, 7.73, 0.15], [10.05, 1.87, 0.86], [9.55, 6.29, 5.28], [2.48, 0.6, 5.59], [10.13, 9.3, 6.35], [0.06, 9.51, 9.62], [9.42, 8.35, 2.44], [9.82, 0.8, 4.15], [4.67, 5.13, 3.25], [7.51, 0.61, 10.16], [6.11, 3.21, 8.66]]}}, "density": {"method": "The volume that VASP's r²SCAN+rVV10 gave after the learned potential's quench.", "known_error": "It was 4% from the measured density (root mean square) in 45 oxide glasses and dense films.", "g_per_cm3": 4.29}, "thermal_conductivity": {"method": "Calculated by the harmonic theory of Allen and Feldman, in r²SCAN+rVV10 without spin, by our plane-wave PAW DFT code. That relaxed the cell's atoms again at its volume, to 0.003 eV/Å, and found its force constants by perturbation theory, at 500 eV and Γ. They were interpolated to 4×4×4 wavevectors, with the long-ranged forces of the Born charges. A mode's diffusivity sums its couplings to the others by the heat flux, and we gave that sum's delta function a Gaussian's standard deviation of 1.3 meV, which is four spacings of the lower half of the modes. The modes have Bose–Einstein statistics, and the structure is frozen at every temperature. Anharmonicity, the long free paths of sound waves, any electrons' heat and a film's interfaces are left out.", "known_error": "It usually reads low, and it failed its check on films. For about 55 bulk oxide glasses at room temperature, it gave a median 0.8 of the measured value, and 0.65 to 1.1 for eight in ten. About a quarter of those were measured as diffusivities, which we multiplied by our own heat capacities. For 19 oxide and nitride films the median was 0.8 too, but that range was 0.5 to 1.6, and it predicted the changes between one laboratory's films no better than assuming none. In–Zn and In–Ga–Zn oxides read 0.45 to 0.75, and no oxide of Hf or Zr could be checked. Other temperatures are nearly unchecked, and the cold values can be much lower still, as Si₃N₄'s was at 100 K.", "at_300_k_w_per_m_k": 1.09, "along_x_y_and_z_at_300_k_w_per_m_k": [1.08, 1.07, 1.13], "by_temperature_w_per_m_k": {"100 K": 0.467, "150 K": 0.695, "200 K": 0.869, "250 K": 0.998, "300 K": 1.09, "400 K": 1.22, "500 K": 1.29, "600 K": 1.33}}, "dielectric_response": {"method": "Perturbation theory in r²SCAN+rVV10 by our DFT code, on a shifted 2×2×2 mesh, with the ions' part from the harmonic modes at Γ. One soft mode can dominate that part in a cell.", "known_error": "These weren't themselves checked against measurements. In 356 oxide cells both constants were a median 2% above those of a method in VASP, whose static constant erred by about 25% against measured oxides. That one was 1.6 to 1.8 times too high for five of nine films with much La or Zr, and only 0.4 to 0.6 of the four highest measured constants, those of Nb₂O₅, SrTa₂O₆, LaLuO₃ and a bismuth borate.", "electronic_dielectric_constant": 4.5, "static_dielectric_constant": 17.6, "mean_born_charges_e": {"Al": 3.2, "O": -2.35, "Ta": 5.76, "Ti": 4.89}}, "run_times": ["r²SCAN+rVV10 relaxation, perturbation theory with a field and Allen–Feldman sums in our DFT code (99 atoms): 433 s on 16 vCPUs (AMD EPYC)."]}